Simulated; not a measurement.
{"formula": "BaZn2(PO4)2", "space_group": "P2_1/c", "property": "point defect", "of": {"defect": "Cl on O's site", "site": ["O", "4e", 0.4446, 0.6462, 0.6237]}, "method": {"name": "HSE06 supercell at one k-point, with the atoms held where r²SCAN left them after a search in PBEsol, and corrected for its size", "program": "VASP 6.6.1, with our DFT code for the band gap and the permittivities, and pydefect 0.10.1 for the correction", "known_error": "Twenty donors' levels were 0.13 eV from measured ones on average, but the eight deeper than 0.1 eV were 0.3 off and the worst 1.2."}, "notes": ["The remaining notes are on the crystal's structure and ground state.", "The gap in r²SCAN is typically 20 to 30% too narrow, by our tests."], "caution": "Some of these results are doubtful; see the notes after them.", "structure": {"cell": {"a": 8.594, "b": 9.773, "c": 9.141, "beta": 91.41}, "sites": [["Ba", "4e", 0.2466, 0.0843, 0.1041], ["Zn", "4e", 0.085, 0.6814, 0.0586], ["Zn", "4e", 0.4271, 0.0745, 0.7102], ["P", "4e", 0.0578, 0.0888, 0.742], ["P", "4e", 0.4528, 0.7029, 0.0734], ["O", "4e", 0.0058, 0.0513, 0.3076], ["O", "4e", 0.045, 0.6328, 0.6294], ["O", "4e", 0.0521, 0.1921, 0.6159], ["O", "4e", 0.226, 0.0799, 0.8042], ["O", "4e", 0.297, 0.6528, 0.0096], ["O", "4e", 0.4216, 0.1933, 0.5443], ["O", "4e", 0.4446, 0.6462, 0.6237], ["O", "4e", 0.4947, 0.1111, 0.2962]], "relaxed_in": "r²SCAN", "starting_structure": "a measured one from the Crystallography Open Database"}, "values": {"host_band_gap_eV": 6.11, "stable_charges": [1, -1], "transition_levels": [{"charges": "+1/-1", "above_valence_band_eV": 3.94, "below_conduction_band_eV": 2.17}]}, "ground_state": {"method": "r²SCAN", "program": "our DFT code", "energy_above_hull_meV_per_atom": 0, "magnetic_order": "none"}, "notes_on_the_results": {"notes": ["Charges from +1 to −1 were calculated, in a supercell of 104 atoms whose images lie 12.4 Å apart. There, at one mean-value k-point, away from Γ, VASP relaxed 13 defect structures with PBEsol, and then, with r²SCAN, the best at each charge that the defect held. A relaxation stops, often at its first step in the second functional, once it is predicted to gain under 4 meV more in the first or 8 meV in the second, and that gain is counted. One that runs out of steps may have up to 50 meV left. The size correction (after Kumagai and Oba) uses a static permittivity of 6.7 to 7.2 by axis. Of three sites it is on the one that is lowest at a charge of +1, by 0.08 and 0.09 eV in PBEsol. Its other charges were started only there, and on another site its levels may differ. Of the eight sites that O has, only three were calculated.", "VASP then ran HSE06 on three of the defect's structures and on the perfect cell, with the atoms held. Those are the states that were stable in r²SCAN or might become so, and the hybrid hasn't tested any other charge. The valence-band top is the perfect cell's highest level, moved by r²SCAN's step from its k-point to the true top, and the gap of 6.1 eV is HSE06's by our DFT code.", "As the Fermi level rises through the gap, the defect's charge goes from +1 to −1. (+1/−1) lies 3.94 eV above the valence-band top and 2.17 eV below the conduction-band bottom. It takes more than one electron at once (negative U), and there the charge 0 lies 0.82 eV higher.", "Counting from the valence-band top, the study from r²SCAN's energies, in the same gap, has (+1/−1) at 3.80 eV.", "At a charge of +1, it has 1 P at 2.09 Å, 1 Zn at 2.63 Å and 1 Ba at 3.04 Å, where O had 1 P at 1.55 Å, 1 Zn at 1.98 Å and 1 Ba at 2.83 Å. At a charge of −1, it has 2 Zn at 2.54 to 2.83 Å, 3 O at 2.93 to 3.03 Å and 1 Ba at 2.99 Å, where O had 1 P at 1.55 Å, 1 Zn at 1.98 Å, 1 O at 2.55 Å and 1 Ba at 2.83 Å (of which 1 Zn is now 4.10 Å away and 1 P is now 3.22 Å away), and lies 2.6 Å off the site, and 3 O atoms have moved 0.6 to 0.8 Å off their sites.", "At a charge of −1 it has moved so far that it is really an interstitial beside a vacancy. Only the nearest neighbours are listed, so longer bonds may be left out.", "HSE06 often makes so wide a gap too narrow, by a few tenths of an eV or, in the widest, by over 2 eV, so levels may lie further from one edge or both than is given, and one just inside the true gap may be missed."]}, "run_times": {"this_property": ["Our DFT code, r²SCAN single point (52 atoms, 16 k-points): 14 s on 16 vCPUs (AMD EPYC).", "Our DFT code, HSE06 single point (52 atoms, 8 k-points): 2.9 min on 32 vCPUs (AMD EPYC).", "Our DFT code, r²SCAN single point with band energies (52 atoms, 36 k-points, bands at 4 k-points): 22 s on 16 vCPUs (AMD EPYC).", "Our DFT code, r²SCAN DFPT Γ-point phonons, permittivity and Born charges with their ground state (52 atoms, 16 k-points, further k-points of its own for the field's response): 4.6 min on 16 vCPUs (AMD EPYC).", "pydefect, finite-size charge corrections, 14 runs: 2 to 3 s each on 4 vCPUs (AMD EPYC), summing to 30 s.", "Its runs, timed or not, include those on the perfect crystal, and the semilocal search for the defect's structures."]}}